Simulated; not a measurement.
{"formula": "BaCa2MgPd", "space_group": "P4/mmm", "property": "electric field gradients and quadrupole couplings", "method": {"name": "r²SCAN", "program": "our DFT code", "known_error": "These runs use our DFT code's usual PAW data, as the ground state did."}, "notes": ["The gradients are for atoms at rest. Vzz is the tensor's principal value of largest size. A coupling is the size of eQVzz/h, for the isotope's tabulated quadrupole moment Q (Stone, IAEA, INDC(NDS)-0833, 2021).", "The gradients are those of the magnetic state, whose order, uneven filling of the orbitals or slight distortion can give a site a gradient or an asymmetry that the structure's symmetry forbids. Where it makes a site's atoms differ, the largest is given. An NQR line leaves out the hyperfine field of that order, which would split it.", "The remaining notes are on the crystal's structure and ground state.", "r²SCAN can give a metal moments that are too large, or that the real one lacks, and can choose the wrong order."], "caution": "Some of these results are doubtful; see the notes after them.", "values": {"sites": {"Ba": {"Vzz_1e21_V_per_m2": 0.8, "asymmetry": 0.0, "isotope": "137Ba", "quadrupole_coupling_size_MHz": 4.57, "highest_NQR_line_MHz": 2.28}, "Ca": {"Vzz_1e21_V_per_m2": -4.72, "asymmetry": 0.01, "isotope": "43Ca", "quadrupole_coupling_size_MHz": 4.66, "highest_NQR_line_MHz": 0.998}, "Mg": {"Vzz_1e21_V_per_m2": -3.06, "asymmetry": 0.0, "Vzz_axis": "along c (towards a neighbouring Pd)", "isotope": "25Mg", "quadrupole_coupling_size_MHz": 14.7, "highest_NQR_line_MHz": 4.42}, "Pd": {"Vzz_1e21_V_per_m2": -11.5, "asymmetry": 0.0, "isotope": "105Pd", "quadrupole_coupling_size_MHz": 184, "highest_NQR_line_MHz": 55.2}}}, "structure": {"cell": {"a": 5.625, "c": 5.449}, "sites": [["Ba", "1a", 0, 0, 0], ["Ca", "2e", 0, 0.5, 0.5], ["Mg", "1c", 0.5, 0.5, 0], ["Pd", "1d", 0.5, 0.5, 0.5]], "relaxed_in": "r²SCAN", "starting_structure": "a calculated one from the Alexandria database"}, "ground_state": {"method": "r²SCAN", "program": "our DFT code", "energy_above_hull_meV_per_atom": null, "magnetic_order": "ferromagnetic"}, "notes_on_the_results": {"notes": ["The gradient at Pd is what is left of large parts that cancel. In our repeats of gradients over 0.3 × 10²¹ V/m² that passed our other checks, our DFT code's and VASP's sizes differed by over a quarter at 3 of 36 sites of Pd.", "At Ba, Ca and Pd, a coarser mesh of k-points may change the gradient by up to a quarter, or by 0.04 × 10²¹ V/m² where it is small.", "The remaining notes are on the crystal's structure and ground state.", "We don't give the energy above the hull, which is in doubt."]}, "run_times": {"this_property": ["Our DFT code, r²SCAN single point with electric field gradients (5 atoms, 2,304 k-points, spin-polarised): 3.1 min on 4 vCPUs (Intel Xeon).", "Our DFT code, r²SCAN single point with electric field gradients on a coarser k-mesh as a check (5 atoms, 1,024 k-points, spin-polarised): 1.8 min on 4 vCPUs (Intel Xeon).", "Together these used 19 vCPU-minutes."]}}